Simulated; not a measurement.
{"formula": "Ti3TaMn2", "space_group": "P4/mmm", "property": "optical response and colour of a metal", "method": {"name": "r²SCAN", "program": "dft", "known_error": "In our tests on 21 metals, its reflectance near 633 nm missed the measured one by 4 percentage points in the median, but by 19 to 28 in copper, TiN and AuAl₂, and in an earlier test by 38 in VN."}, "notes": ["The spectrum is that of independent particles, without local fields or spin–orbit coupling. The free electrons' damping isn't calculated, but taken as 0.1 eV. The transitions between bands are smeared by 0.1 eV, and their lifetimes, which would smooth peaks and dips, are left out.", "A reflectance is a flat surface's at normal incidence, and the colour is that of its mirror reflection in daylight. They and ε are means over polarisations. The film is free-standing and has that mean ε, and the sunlight is AM1.5G. The sphere is far smaller than the wavelength, and a value for a range is a mean over photon energy. The dip is the lowest clear local minimum from 390 to 750 nm, and its place is only rough.", "These are the figures of the magnetic order that is given, and can change much with that order. The plasma energy and colour can be far off if the moments are false.", "The lowest plasmon is taken as the first energy at which ε₁ rises through zero with an ε₂ under 2, or under 5 if that zero is sharp. The strongest peak of energy loss can lie far higher. Over 8 eV ε₁ often grazes zero, so the plasmon can be many eV wide, and another zero could have counted. Its energy hasn't been tested against measurement.", "The remaining notes are on the crystal's structure and ground state.", "r²SCAN can give a metal moments that are too large, or that the real one lacks, and can choose the wrong order."], "caution": "The crystal's structure or ground state is in some doubt; see the notes after the results.", "structure": {"cell": {"a": 2.999, "c": 9.843}, "sites": [["Ti", "1a", 0, 0, 0], ["Ti", "2g", 0, 0, 0.2982], ["Ta", "1d", 0.5, 0.5, 0.5], ["Mn", "2h", 0.5, 0.5, 0.154]], "relaxed_in": "r²SCAN", "starting_structure": "a calculated one from the Alexandria database"}, "values": {"unscreened_plasma_energy_of_free_electrons_eV": 4.82, "least_unscreened_plasma_energy_over_polarisations_eV": 3.05, "polarisation_of_plasmon_and_onset": "across c", "lowest_plasmon_eV": 10.86, "interband_onset_eV": null, "reflectance_percent": {"450 nm": 53, "550 nm": 52, "633 nm": 52, "650 nm": 52}, "permittivity_at_633_nm": {"ε1": 4.2, "ε2": 22}, "dip_in_reflectance": {"wavelength_nm": 510, "reflectance_percent": 51}, "interband_ε2": {"0.5 eV": 64, "0.75 eV": 52, "1 eV": 34, "1.25 eV": 28, "1.5 eV": 27, "2 eV": 21, "3 eV": 23, "5 eV": 12}, "colour_CIELAB": {"L*": 77, "a*": 1, "b*": -1, "C*": 2}, "sunlight_absorbed_by_an_opaque_piece_percent": 41, "daylight_through_a_10_nm_film_percent": 21, "width_of_hyperbolic_range_eV": 0.0, "absorption_of_a_small_sphere_in_water_um2_per_um3": {"400 to 700 nm": 11, "700 to 1350 nm": 5.1}, "mean_interband_ε2_from_800_to_2500_nm": 39}, "ground_state": {"method": "r²SCAN", "program": "dft", "energy_above_hull_meV_per_atom": 50, "magnetic_order": "ferrimagnetic", "kind_of_order_is_decided_in_this_method": false}, "notes_on_the_results": {"notes": ["The free electrons' plasma energy is 4.82 eV (5.5 across c and 3.1 along c). The plasmon is given for light polarised across c, where the crystal conducts best. That polarisation's ε₁ first rises through zero at 1.77 eV, but with an ε₂ of 20 that is too damped to count as a plasmon. The lowest zero that is sharp, or has little loss, is the plasmon at 10.86 eV.", "For light polarised across c, the ε₂ of the transitions between bands is already over 1 at 0.3 eV, the lowest energy that is looked at, so no onset is given. A clear window, in which it stays under 1 just above the plasmon, is looked for only where the plasmon lies under 5 eV.", "At 633 nm, depending on the polarisation, it reflects 51% across c and 55% along c, a contrast of 4 points.", "The absorption of a small sphere of it in water has no strong, clear peak between 0.5 and 5 eV, but rises to 36 μm² per μm³ by 5 eV. The sphere's plasmon needs ε₁ near −3.5 and a small ε₂.", "From 1.25 eV to 1.76 eV, ε₁ is negative for one polarisation and positive for another, and that is the widest of several such stretches. But to count as hyperbolic it has to be larger in size than ε₂ in both, and no such range is 0.05 eV wide. Within that stretch it comes nearest at 1.67 eV, where ε is −2.7 + 22i across c and 3.1 + 25i along c.", "The remaining notes are on the crystal's structure and ground state.", "The magnetic order is undecided, since the lowest states are too close to rank with confidence."]}, "run_times": {"this_property": ["r²SCAN single point with independent-particle optics (6 atoms, 1,152 k-points, 99 bands, k·p interpolation between the k-points, spin-polarised): 2.9 min on 4 vCPUs (AMD EPYC)."]}}